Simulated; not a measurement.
{"formula": "ZnMn2O4", "space_group": "I4_1/a", "property": "dielectric response", "method": {"name": "r²SCAN+U (U = 1.7 eV on Mn) finite displacements for the vibrations and the Born charges, by forces and Berry phases, and HSE06 perturbation theory for the electronic permittivity, at 0 K, in its magnetic order", "program": "dft", "known_error": "In our tests of this method on magnetic insulators in which HSE06 gave a value, most of them with a U, the electronic permittivity was typically 5% from the measured one (12 crystals, whose mean errors reached 10%), and the static one typically 7% (15, many measured at room temperature, whose mean errors reached 21%)."}, "notes": ["Perturbation theory here doesn't take r²SCAN with spin, so the electronic permittivity is HSE06's, on the same structure.", "The indices and the reflectance, at normal incidence, hold well below the gap and above the vibrations, and the polarisability is by Clausius and Mossotti's relation. A single permittivity is a mean over directions, and the single index and the reflectance follow from the mean electronic permittivity. The principal indices are listed lowest first, and the birefringence is their spread.", "Tensors have x along a and y in the plane of a and b, and a Born tensor is that of the atom at its site's listed position, with a row for each direction of the field.", "The listed frequencies are harmonic, at Γ and transverse, with each degenerate set given once. Stability away from Γ wasn't calculated.", "The remaining notes are on the crystal's structure and ground state.", "A real form can lie above another if it is made at high pressure or temperature. DFT can also misrank two forms, as r²SCAN puts rutile above anatase, and hcp Co above bcc.", "In our tests on oxides, the gap in r²SCAN with a U missed measured ones by 0.5 eV on average, and was about as often too wide as too narrow.", "r²SCAN+U can choose the wrong magnetic order, or give one to a crystal that really has none."], "caution": "Some of these results are doubtful; see the notes after them.", "structure": {"origin_choice": 2, "cell": {"a": 6.097, "c": 8.07}, "sites": [["Zn", "4a", 0, 0.25, 0.125], ["Mn", "8d", 0, 0, 0.5], ["O", "16f", 0.025, 0.0162, 0.7359]], "relaxed_in": "r²SCAN+U (U = 1.7 eV on Mn)", "starting_structure": "a calculated one from the Materials Project"}, "values": {"static_permittivity": 10.8, "electronic_permittivity": 4.71, "ionic_permittivity": 6.12, "refractive_index": 2.17, "principal_refractive_indices": [2.105, 2.105, 2.292], "birefringence": 0.187, "reflectance_below_the_gap": 0.136, "electronic_polarisability_Å3_per_formula_unit": 9.9, "static_permittivity_tensor": [[10.5, 0, 0], [0, 10.5, 0], [0, 0, 11.5]], "electronic_permittivity_tensor": [[4.43, 0, 0], [0, 4.43, 0], [0, 0, 5.25]], "born_charges_e": [{"site": "Zn", "mean": 2.39, "tensor": [[2.3, 0.08, 0], [-0.08, 2.3, 0], [0, 0, 2.58]]}, {"site": "Mn", "mean": 3.01, "tensor": [[2.54, -0.44, 0.42], [-0.35, 3.01, 0.88], [-0.13, 1.13, 3.46]]}, {"site": "O", "mean": -2.1, "tensor": [[-1.84, -0.28, -0.19], [-0.3, -2.09, -0.07], [-0.11, -0.05, -2.37]]}], "infrared_active_frequencies_cm-1": [164, 164, 188, 236, 300, 315, 365, 419, 471, 520, 582, 591], "permittivity_that_each_adds": [0.2, 0.33, 0.25, 0.0, 1.16, 0.4, 0.7, 0.12, 1.63, 0.74, 0.5, 0.09], "other_optical_frequencies_cm-1": [140, 169, 176, 237, 263, 276, 334, 358, 394, 410, 435, 482, 528, 578, 592, 645, 652], "highest_polar_longitudinal_frequency_cm-1": 734}, "measured": ["The measured highest Raman-active phonon that isn't an LO mode is 679 cm⁻¹, at room temperature, by Raman scattering, on grains segregated in a Mn-doped ZnO ceramic, for the crystal whose published structure has space group I4_1/amd (Almeida Lage et al., arXiv:2009.14778, 2020).", "A measured frequency includes anharmonicity, which a harmonic one leaves out, and a mode that the measurement doesn't see can lie higher.", "Measured on ZnMn2O4 (tetragonal spinel, I41/amd): highest zone-centre phonon 679 cm⁻¹ (ceramic, 300 K, micro-Raman scattering).", "Measured on ZnMn2O4 (hetaerolite, I41/amd): refractive index 2.14 (at 589 nm, along c).", "Measured on ZnMn2O4 (I41/amd): refractive index 2.1 (at 589 nm, least principal value)."], "ground_state": {"method": "r²SCAN+U", "program": "dft", "energy_above_hull_meV_per_atom": 19, "magnetic_order": "antiferromagnetic"}, "notes_on_the_results": {"notes": ["Of the 6.12 that the ions add to the mean permittivity, 1.63 comes from the vibration at 471 cm⁻¹ (kinetic energy 77% O and 22% Mn), 1.16 from that at 300 cm⁻¹ (47% Mn and 45% O) and 0.74 from that at 520 cm⁻¹ (78% O and 22% Mn). The lowest vibration that adds 0.1 or more is at 164 cm⁻¹ (49% Mn, 38% Zn and 13% O), and adds 0.20. The polar vibrations' mean frequency, weighted by what each adds and taken over inverse squares, is 316 cm⁻¹.", "The lowest optical vibration's kinetic energy is 85% Mn and 15% O, and the highest one's 100% O.", "Where the gap without exact exchange is narrow or closed, as it is here, HSE06's electronic permittivity can be far off.", "The structure's symmetry forbids piezoelectricity.", "For comparison, the crystal was relaxed again and calculated wholly in PBEsol, with a U of 3.9 eV on Mn. Its volume there is the same. Its gap on the k-mesh is then 0.95 eV. That gives a mean electronic permittivity of 6.41 and a static one of 12.3, with the lowest vibration at 136 cm⁻¹. That relaxation, and any run in PBEsol with phonons or Berry phases, count in this record's times, but not in its values.", "The remaining notes are on the crystal's structure and ground state.", "The crystal lies 19 meV per atom above another structure of this formula, a measured one (COD 9012842) in space group I4_1/amd."]}, "run_times": {"this_property": ["r²SCAN+U finite-difference Γ-point phonons with their ground state (14 atoms, 144 k-points, spin-polarised): 5.7 min on 16 vCPUs (Intel Xeon).", "r²SCAN+U single point with Berry-phase polarisation, 12 runs (14 atoms, 7×7×7 k-mesh, spin-polarised): 31 to 95 s each on 16 vCPUs (Intel Xeon), summing to 12 min.", "HSE06 single point (14 atoms, 4×4×4 k-mesh, spin-polarised): 3.6 min on 16 vCPUs (Intel Xeon).", "HSE06 DFPT permittivity and Born charges with their ground state (14 atoms, 4×4×4 k-mesh, further k-points of its own for the field's response, spin-polarised): 5.5 min on 32 vCPUs (Intel Xeon).", "PBEsol+U single point, 4 runs (14 atoms, spin-polarised): from 11 s (45 k-points, light settings) to 19 s (4×4×4 k-mesh) on 4 vCPUs (Intel Xeon), summing to 55 s.", "PBEsol+U single point (14 atoms, 288 k-points, spin-polarised): 15 s on 16 vCPUs (Intel Xeon).", "PBEsol+U search for the lowest filling of the orbitals, 2 runs (14 atoms, 16 k-points, spin-polarised, light settings): 9 s each on 4 vCPUs (Intel Xeon).", "PBEsol+U relaxation (14 atoms, 5×5×5 k-mesh, spin-polarised, 6 steps): 19 s on 16 vCPUs (Intel Xeon).", "PBEsol+U single point with band energies, 3 runs (14 atoms, 288 k-points, spin-polarised): from 12 s (bands at 30 k-points) to 23 s (bands at 93 k-points) on 16 vCPUs (Intel Xeon), summing to 54 s.", "PBEsol+U DFPT Γ-point phonons, permittivity and Born charges with their ground state (14 atoms, 144 k-points, further k-points of its own for the field's response, spin-polarised): 3.2 min on 16 vCPUs (Intel Xeon).", "Together these used 9.8 vCPU-hours."]}}